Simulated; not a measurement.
{"material": "amorphous Si₆₄Ti₂₅Al₁₁ oxide", "nominal_atomic_percent": {"Al": 3.74, "O": 66.04, "Si": 21.73, "Ti": 8.49}, "how_its_cells_were_made": "The learned potential PET-MAD-S 1.6 cooled 6 melts of about 102 atoms (starting temperature 4200 to 4400 K) at 93 to 96 K/ps, with its pressure corrected to DFT's, to 45% of their starting temperature, and then to 300 K in a few ps. VASP, in r²SCAN+rVV10 without spin, then relaxed each glass's atoms and volume at 0 K. Springs kept the hot anions from pairing. So fast a quench leaves more disorder than a real glass has, and the composition may really crystallise or unmix.", "cell": "Number 5 of 6. One cell's values scatter about the glass's.", "atoms_in_the_cell": {"Al": 4, "O": 68, "Si": 22, "Ti": 9}, "structure": {"method": "A learned potential's quench, last relaxed in r²SCAN+rVV10 by our DFT code.", "cubic_cell_side_angstrom": 11.499, "positions_angstrom": {"Al": [[5.7, 10.2, 3.46], [1.18, 5.54, 8.56], [5.94, 11.45, 5.58], [8.73, 0.25, 4.13]], "O": [[11.03, 2.13, 11.37], [5.53, 7.95, 11.02], [8.86, 9.92, 8.36], [10.18, 6.73, 6.47], [7.61, 3.53, 6.46], [9.73, 11.04, 11.11], [9.38, 2.8, 8.53], [6.69, 10.53, 6.93], [0.28, 9.1, 10.78], [0.23, 4.66, 0.31], [7.04, 11.25, 4.1], [9.51, 11.45, 2.48], [0.29, 0.12, 1.55], [6.02, 1.5, 11.26], [0.09, 2.64, 4.24], [9.74, 8.2, 4.22], [5.05, 4.96, 3.44], [9.05, 1.91, 4.45], [4.62, 2.38, 2.67], [2.49, 1.85, 3.98], [5.63, 6.74, 5.49], [2.62, 4.7, 8.92], [2.71, 5.4, 0.01], [7.26, 0.39, 9.18], [5.77, 1.54, 6.25], [4.56, 3.82, 10.5], [9.49, 10.6, 5.21], [1.85, 4.45, 3.53], [4.57, 0.05, 3.99], [1.15, 7.04, 7.54], [8.47, 5.46, 4.37], [7.82, 7.92, 6.48], [5.11, 4.1, 5.91], [0.48, 9.96, 8.44], [0.06, 10.18, 3.78], [10.56, 0.45, 8.9], [5.48, 8.1, 8.16], [1.73, 9.57, 1.42], [1.19, 2.66, 1.8], [10.66, 9.15, 1.59], [3.02, 0.35, 1.94], [5.78, 3.34, 8.28], [0.93, 6.55, 10.03], [3.27, 5.77, 5.3], [8.73, 0.75, 7.1], [4.69, 11.44, 9.54], [1.98, 11.47, 11.01], [2.04, 2.98, 10.84], [7.17, 3.75, 10.46], [7.63, 7.85, 9.6], [10.08, 4.01, 5.91], [5.43, 9.51, 5.09], [5.76, 9.31, 1.99], [0.81, 6.47, 4.97], [0.06, 8.86, 5.97], [11.24, 1.88, 6.81], [10.41, 8.08, 8.98], [11.2, 4.73, 8.3], [1.24, 4.1, 6.05], [5.83, 5.83, 9.41], [8.53, 5.81, 8.27], [6.5, 10.41, 11.21], [4.0, 9.89, 0.14], [6.85, 3.17, 3.86], [0.85, 7.13, 1.07], [6.37, 3.69, 1.38], [8.38, 2.03, 0.69], [2.76, 8.92, 9.34]], "Si": [[6.11, 0.21, 10.3], [1.42, 2.89, 3.36], [0.21, 7.28, 6.23], [10.0, 1.49, 7.83], [3.71, 1.15, 3.17], [1.18, 5.94, 0.03], [0.74, 3.1, 0.3], [4.82, 5.4, 5.01], [6.08, 7.42, 9.57], [10.87, 10.55, 2.38], [1.85, 11.17, 1.09], [6.05, 3.05, 6.72], [5.69, 3.58, 2.84], [7.86, 11.13, 7.88], [5.86, 4.23, 9.62], [11.43, 3.11, 5.79], [10.56, 9.49, 4.86], [3.02, 4.21, 10.4], [0.5, 8.67, 0.82], [6.99, 2.74, 0.22], [5.51, 9.33, 0.4], [1.82, 5.2, 4.96]], "Ti": [[8.85, 6.95, 5.17], [8.36, 3.52, 4.79], [9.57, 4.43, 7.76], [8.85, 7.63, 8.29], [10.41, 10.23, 9.45], [1.03, 8.43, 9.11], [9.85, 0.96, 0.61], [6.0, 8.3, 6.41], [3.26, 10.49, 10.14]]}}, "density": {"method": "The volume that VASP's r²SCAN+rVV10 gave after the learned potential's quench.", "known_error": "It was 4% from the measured density (root mean square) in 45 oxide glasses and dense films.", "g_per_cm3": 2.45}, "thermal_conductivity": {"method": "Calculated by the harmonic theory of Allen and Feldman, in r²SCAN+rVV10 without spin, by our plane-wave PAW DFT code. That relaxed the cell's atoms again at its volume, to 0.003 eV/Å, and found its force constants by perturbation theory, at 500 eV and Γ. They were interpolated to 4×4×4 wavevectors, with the long-ranged forces of the Born charges. A mode's diffusivity sums its couplings to the others by the heat flux, and we gave that sum's delta function a Gaussian's standard deviation of 1.4 meV, which is four spacings of the lower half of the modes. The modes have Bose–Einstein statistics, and the structure is frozen at every temperature. Anharmonicity, the long free paths of sound waves, any electrons' heat and a film's interfaces are left out.", "known_error": "It usually reads low, and it failed its check on films. For about 55 bulk oxide glasses at room temperature, it gave a median 0.8 of the measured value, and 0.65 to 1.1 for eight in ten. About a quarter of those were measured as diffusivities, which we multiplied by our own heat capacities. For 19 oxide and nitride films the median was 0.8 too, but that range was 0.5 to 1.6, and it predicted the changes between one laboratory's films no better than assuming none. In–Zn and In–Ga–Zn oxides read 0.45 to 0.75, and no oxide of Hf or Zr could be checked. Other temperatures are nearly unchecked, and the cold values can be much lower still, as Si₃N₄'s was at 100 K.", "at_300_k_w_per_m_k": 0.85, "along_x_y_and_z_at_300_k_w_per_m_k": [0.784, 0.942, 0.823], "by_temperature_w_per_m_k": {"100 K": 0.427, "150 K": 0.59, "200 K": 0.704, "250 K": 0.787, "300 K": 0.85, "400 K": 0.936, "500 K": 0.991, "600 K": 1.03}}, "dielectric_response": {"method": "Perturbation theory in r²SCAN+rVV10 by our DFT code, on a shifted 2×2×2 mesh, with the ions' part from the harmonic modes at Γ. One soft mode can dominate that part in a cell.", "known_error": "These weren't themselves checked against measurements. In 356 oxide cells both constants were a median 2% above those of a method in VASP, whose static constant erred by about 25% against measured oxides. That one was 1.6 to 1.8 times too high for five of nine films with much La or Zr, and only 0.4 to 0.6 of the four highest measured constants, those of Nb₂O₅, SrTa₂O₆, LaLuO₃ and a bismuth borate.", "electronic_dielectric_constant": 2.6, "static_dielectric_constant": 5.94, "mean_born_charges_e": {"Al": 2.86, "O": -1.78, "Si": 3.36, "Ti": 3.96}}, "run_times": ["r²SCAN+rVV10 relaxation, perturbation theory with a field and Allen–Feldman sums in our DFT code (103 atoms): 579 s on 16 vCPUs (AMD EPYC)."]}